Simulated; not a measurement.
{"formula": "Ba4CuGa4", "space_group": "P4_2/nmc", "property": "relaxed structure and formation energy", "method": {"name": "r²SCAN", "program": "dft", "known_error": "On alloys and other crystals with few anions or none in our tests, it missed measured formation enthalpies by 0.05 eV per atom and volumes by 1.5% on average. Its competing phases and elements may have used any of our builds. Put on one zero, their energies agreed within 0.13 meV per atom in nine of ten, but about one magnetic run in fifty ended in another state."}, "notes": ["A learned potential took the relaxation's first steps, and DFT finished it. No distortion of lower symmetry was looked for, except any that an order of spins or orbitals brings, so the crystal may be unstable against one.", "The hull is built from a list of measured and predicted phases of these elements, in the same method. Most of those were relaxed by a learned potential and then loosely by DFT, which in a few left the potential's cell as it was.", "In our tests the cohesive energies of 22 transition metals missed by 0.4 eV per atom on average, and a compound carries its elements' errors in proportion.", "The states at the Fermi level are averaged over about 0.1 eV.", "The formation energy is relative to bcc Ba, fcc Cu and α-Ga.", "Our list of phases has no other structure of this formula, so none was compared."], "caution": "Some of these results are doubtful; see the notes after them.", "structure": {"origin_choice": 2, "cell": {"a": 9.515, "c": 6.37}, "sites": [["Ba", "8g", 0.25, 0.0465, 0.0859], ["Cu", "2a", 0.75, 0.25, 0.75], ["Ga", "8g", 0.25, 0.6019, 0.6051]], "relaxed_in": "r²SCAN", "before_relaxation": {"source": "a calculated one from the Alexandria database", "space_group": "P4_2/nmc", "origin_choice": 2, "cell": {"a": 9.618, "c": 6.419}, "sites": [["Ba", "8g", 0.25, 0.0447, 0.0836], ["Cu", "2a", 0.75, 0.25, 0.75], ["Ga", "8g", 0.25, 0.5989, 0.6037]]}}, "values": {"formation_energy_eV_per_atom": -0.379, "energy_above_hull_meV_per_atom": 59, "cohesive_energy_eV_per_atom": 2.98, "band_gap_eV": 0.0, "states_at_fermi_level_per_eV_per_atom": 0.25, "unenhanced_sommerfeld_coefficient_mJ_per_K2_per_mol_of_atoms": 0.6, "density_g_per_cm3": 5.14, "volume_Å3_per_atom": 32.04, "magnetic_order": "ferromagnetic", "kind_of_order_is_decided_in_this_method": false, "net_moment_μB_per_formula_unit": 0.88, "dimensions_of_bonding": 3, "is_polar": false, "nearest_neighbours_Å": {"Cu–Ga": 2.67, "Ba–Cu": 3.01}, "neighbours": {"Ba": "1 Cu at 3.01 Å, 6 Ga at 3.37 to 3.87 Å and 1 Ba at 3.87 Å", "Cu": "4 Ga at 2.67 Å and 4 Ba at 3.01 Å", "Ga": "1 Cu at 2.67 Å, 3 Ga (2 at 2.72 and 1 at 2.82 Å) and 6 Ba at 3.37 to 3.87 Å"}, "lowest_mixture_of_other_formulas": [{"formula": "Ba8Ga7", "space_group": "P2_13", "share_of_atoms": 0.385, "formation_energy_eV_per_atom": -0.468, "structure_is_from": "the Materials Project"}, {"formula": "BaCuGa", "space_group": "P2_13", "share_of_atoms": 0.333, "formation_energy_eV_per_atom": -0.341, "structure_is_from": "Alexandria"}, {"formula": "Ba5Ga6", "space_group": "P6_3/mcm", "share_of_atoms": 0.282, "formation_energy_eV_per_atom": -0.515, "structure_is_from": "the Materials Project"}], "energy_above_that_mixture_meV_per_atom": 59}, "notes_on_the_results": {"notes": ["The magnetic order is undecided, since a rougher run with opposed spins, which are slight within the atomic spheres, ended near or below parallel spins and wasn't followed up. DFT often gives a metal weak moments that the real one lacks, so this one's may not be real.", "It has no gap, as the valence and conduction bands overlap, by at least 0.41 eV."]}, "run_times": {"relaxation_and_ground_state": ["The learned potential PET-MAD, first guess at the structure, which DFT may not use (18 atoms): 12 s on 4 vCPUs (AMD EPYC).", "r²SCAN single point, 2 runs (18 atoms): 16 s (72 k-points, light settings) and 23 s (16 k-points, spin-polarised) on 4 vCPUs (AMD EPYC).", "r²SCAN single point, 10 runs: from 11 s (18 atoms, 90 k-points, spin-polarised, light settings) to 61 s (36 atoms, 45 k-points, spin-polarised, light settings) on 16 vCPUs, summing to 5.2 min.", "r²SCAN relaxation, 2 runs (18 atoms, 72 k-points): 11 s (4 steps) and 20 s (spin-polarised, 5 steps) on 16 vCPUs.", "r²SCAN single point with band energies, 4 runs (18 atoms, 160 k-points, spin-polarised): from 25 s (bands at 6 k-points) to 46 s (bands at 26 k-points) on 16 vCPUs, summing to 2.3 min.", "Together these used 2.2 vCPU-hours."]}}